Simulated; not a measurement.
{"formula": "MnNi5Zn6", "space_group": "Immm", "property": "relaxed structure and formation energy", "method": {"name": "r²SCAN", "program": "dft", "known_error": "On magnetic metals in our tests, it missed measured formation enthalpies by 0.08 eV per atom and volumes by 2% on average. Its competing phases and elements may have used any of our builds. Put on one zero, their energies agreed within 0.13 meV per atom in nine of ten, but about one magnetic run in fifty ended in another state."}, "notes": ["A learned potential took the relaxation's first steps, and DFT finished it. No distortion of lower symmetry was looked for, except any that an order of spins or orbitals brings, so the crystal may be unstable against one.", "The hull is built from a list of measured and predicted phases of these elements, in the same method. Most of those were relaxed by a learned potential and then loosely by DFT, which in a few left the potential's cell as it was.", "In our tests the cohesive energies of 22 transition metals missed by 0.4 eV per atom on average, and a compound carries its elements' errors in proportion.", "The states at the Fermi level are averaged over about 0.1 eV.", "A label such as Ni1 counts that element's sites, in the structure's order.", "The formation energy is relative to antiferromagnetic δ-Mn (lower in r²SCAN than its usual form), ferromagnetic fcc Ni and hcp Zn.", "Our list of phases has no other structure of this formula, so none was compared.", "r²SCAN can give a metal moments that are too large, or that the real one lacks, and can choose the wrong order."], "structure": {"cell": {"a": 3.815, "b": 6.612, "c": 11.384}, "sites": [["Mn", "2a", 0, 0, 0], ["Ni", "2d", 0.5, 0, 0.5], ["Ni", "4i", 0, 0, 0.328], ["Ni", "4j", 0.5, 0, 0.1581], ["Zn", "4h", 0, 0.2312, 0.5], ["Zn", "8l", 0, 0.2608, 0.171]], "relaxed_in": "r²SCAN", "before_relaxation": {"source": "a calculated one from the Alexandria database", "space_group": "Immm", "cell": {"a": 3.846, "b": 6.777, "c": 11.439}, "sites": [["Mn", "2a", 0, 0, 0], ["Ni", "2d", 0.5, 0, 0.5], ["Ni", "4i", 0, 0, 0.3284], ["Ni", "4j", 0.5, 0, 0.1581], ["Zn", "4h", 0, 0.234, 0.5], ["Zn", "8l", 0, 0.2593, 0.1702]]}}, "values": {"formation_energy_eV_per_atom": -0.226, "energy_above_hull_meV_per_atom": 20, "cohesive_energy_eV_per_atom": 3.17, "band_gap_eV": 0.0, "states_at_fermi_level_per_eV_per_atom": 0.33, "unenhanced_sommerfeld_coefficient_mJ_per_K2_per_mol_of_atoms": 0.78, "density_g_per_cm3": 8.57, "volume_Å3_per_atom": 11.97, "magnetic_order": "ferromagnetic", "kind_of_order_is_decided_in_this_method": true, "net_moment_μB_per_formula_unit": 3.68, "dimensions_of_bonding": 3, "is_polar": false, "nearest_neighbours_Å": {"Ni–Zn": 2.44, "Mn–Zn": 2.6}, "neighbours": {"Mn": "8 Zn (4 at 2.60 and 4 at 2.61 Å) and 4 Ni at 2.62 Å [cuboctahedron]", "Ni1": "8 Zn (4 at 2.44 and 4 at 2.51 Å) and 4 Ni at 2.73 Å [cuboctahedron]", "Ni2": "8 Zn at 2.48 Å and 4 Ni (2 at 2.72 and 2 at 2.73 Å) [cuboctahedron]", "Ni3": "8 Zn (2 at 2.51, 2 at 2.53 and 4 at 2.58 Å), 2 Mn at 2.62 Å and 2 Ni at 2.72 Å [cuboctahedron]", "Zn1": "6 Ni (2 at 2.44, 2 at 2.48 and 2 at 2.53 Å), 2 Mn at 2.61 Å and 4 Zn at 2.73 Å", "Zn2": "7 Ni (3 at 2.48, 2 at 2.51 and 2 at 2.58 Å), 1 Mn at 2.60 Å and 4 Zn (2 at 2.63 and 2 at 2.73 Å) [cuboctahedron]"}, "shortest_distances_of_other_pairs_Å": {"Mn–Mn": 3.82}, "lowest_mixture_of_other_formulas": [{"formula": "NiZn", "space_group": "P4/mmm", "share_of_atoms": 0.356, "formation_energy_eV_per_atom": -0.254, "structure_is_from": "the Materials Project"}, {"formula": "MnNi2Zn", "space_group": "Fm-3m", "share_of_atoms": 0.333, "formation_energy_eV_per_atom": -0.28, "structure_is_from": "the Materials Project"}, {"formula": "Ni16Zn53", "space_group": "Cmce", "share_of_atoms": 0.311, "formation_energy_eV_per_atom": -0.201, "structure_is_from": "the Materials Project"}], "energy_above_that_mixture_meV_per_atom": 20}, "notes_on_the_results": {"notes": ["The relaxed crystal is itself among the listed phases, one from Alexandria."]}, "run_times": {"relaxation_and_ground_state": ["The learned potential PET-OMat, first guess at the structure, which DFT may not use (12 atoms): 7 s on 4 vCPUs (Intel Xeon).", "r²SCAN single point, 4 runs (12 atoms, spin-polarised): from 10 s (243 k-points, light settings) to 18 s (72 k-points) on 4 vCPUs, summing to 51 s.", "r²SCAN single point, 10 runs (spin-polarised): from 9 s (12 atoms, 324 k-points, light settings) to 1.9 min (48 atoms, 196 k-points) on 16 vCPUs, summing to 6.1 min.", "r²SCAN relaxation, 4 runs (spin-polarised): from 24 s (12 atoms, 300 k-points, 7 steps) to 5.0 min (48 atoms, 196 k-points, 6 steps) on 16 vCPUs, summing to 8.7 min.", "r²SCAN single point with band energies (12 atoms, 784 k-points, bands at 249 k-points, spin-polarised): 40 s on 16 vCPUs (Intel Xeon).", "Together these used 4.2 vCPU-hours."]}}